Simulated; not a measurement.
{"formula": "Ge2ON2", "space_group": "Cmc2_1", "property": "Seebeck coefficient against doping and temperature", "of": {"carriers": "holes"}, "method": {"name": "Boltzmann equation at a constant relaxation time, on HSE06's bands with spin–orbit coupling, as our own script fitted them to its levels and r²SCAN's", "program": "Our DFT code and BoltzTraP2 26.3.1"}, "notes": ["BoltzTraP2 interpolated the bands from 169 k-points that symmetry leaves distinct, and misses further points near the edges by about 1 meV.", "Each mass is that of one parabolic band with as many holes and the same conductivity or Seebeck coefficient.", "The values without an axis are for grains of all orientations side by side.", "While one sign of carrier conducts, the coefficient depends on how the relaxation time changes with energy, and not on its length. The second set of values has scattering in proportion to the density of states, which in doped crystals missed measurements by more, nearly always falling short, and sometimes had the wrong sign.", "Doping only moves the Fermi level in the static crystal's bands, which is crude at 10²¹ per cm³. Phonon drag and polarons are left out, and whether the crystal can be so doped or so heated isn't calculated.", "The remaining notes are on the crystal's structure and ground state.", "The gap in r²SCAN is typically 20 to 30% too narrow, by our tests."], "caution": "Some of these results are doubtful; see the notes after them.", "values": {"net_doping_per_cm3": [1e+18, 1e+19, 1e+20, 1e+21], "seebeck_coefficient_microvolt_per_K": {"300 K": [637, 440, 251, 105], "600 K": [751, 553, 357, 177], "900 K": [811, 613, 416, 225]}, "seebeck_coefficient_with_scattering_by_density_of_states_microvolt_per_K": {"300 K": [549, 352, 168, 37], "600 K": [663, 465, 270, 99], "900 K": [733, 535, 338, 155]}, "seebeck_coefficient_by_axis_microvolt_per_K": {"a": {"300 K": [615, 418, 231, 116], "600 K": [792, 594, 401, 241], "900 K": [879, 681, 484, 297]}, "b": {"300 K": [643, 446, 260, 115], "600 K": [764, 566, 370, 188], "900 K": [821, 622, 425, 233]}, "c": {"300 K": [637, 439, 249, 96], "600 K": [735, 537, 340, 156], "900 K": [786, 588, 390, 198]}}, "conductivity_over_relaxation_time_1e18_per_ohm_m_s": {"300 K": [0.014, 0.14, 1.3, 11], "600 K": [0.0099, 0.099, 0.97, 8.4], "900 K": [0.0075, 0.075, 0.75, 6.8]}, "conductivity_over_relaxation_time_by_axis_1e18_per_ohm_m_s": {"a": {"300 K": [0.0038, 0.038, 0.35, 2.3], "600 K": [0.0028, 0.028, 0.27, 2.5], "900 K": [0.0028, 0.028, 0.28, 2.8]}, "b": {"300 K": [0.014, 0.14, 1.4, 12], "600 K": [0.011, 0.11, 1.1, 9.9], "900 K": [0.0089, 0.089, 0.89, 8.3]}, "c": {"300 K": [0.024, 0.23, 2.3, 18], "600 K": [0.016, 0.16, 1.5, 13], "900 K": [0.011, 0.11, 1.1, 9.5]}}, "fermi_level_below_the_valence_band_top_eV": {"300 K": [-0.12, -0.06, 0.0, 0.1], "600 K": [-0.32, -0.2, -0.08, 0.06], "900 K": [-0.55, -0.37, -0.19, 0.0]}, "conductivity_mass_in_electron_masses": {"300 K": [2.0, 2.0, 2.1, 2.6], "600 K": [2.9, 2.9, 2.9, 3.3], "900 K": [3.7, 3.7, 3.8, 4.1]}, "seebeck_mass_in_electron_masses": {"300 K": [3.0, 3.1, 3.2, 3.8], "600 K": [3.7, 3.7, 3.7, 3.9], "900 K": [3.9, 3.9, 3.9, 4.0]}, "highest_power_factor_over_relaxation_time_1e10_W_per_m_K2_s": {"300 K": 12, "600 K": 26, "900 K": 35}, "doping_at_that_power_factor_per_cm3": {"300 K": 7e+20, "600 K": 1e+21, "900 K": 1e+21}, "seebeck_coefficient_at_that_power_factor_microvolt_per_K": {"300 K": 128, "600 K": 177, "900 K": 225}, "gap_of_these_bands_eV": 4.43}, "structure": {"cell": {"a": 9.33, "b": 5.775, "c": 5.124}, "sites": [["Ge", "8b", 0.1751, 0.1542, 0], ["O", "4a", 0, 0.2404, 0.0817], ["N", "8b", 0.2083, 0.1283, 0.6508]], "relaxed_in": "r²SCAN", "starting_structure": "a measured one from the Crystallography Open Database"}, "ground_state": {"method": "r²SCAN", "program": "our DFT code", "energy_above_hull_meV_per_atom": 4, "magnetic_order": "none"}, "notes_on_the_results": {"notes": ["The bands are r²SCAN's, corrected by a fit to HSE06's own levels at 48 k-points. Near the edges the fit misses a point that is left out of it by about 2 meV, on average.", "The bands have a gap of 4.43 eV, against a gap of 3.39 eV in r²SCAN with spin–orbit coupling.", "Within 0.3 eV of their top, the valence bands have maxima at a point near k = (1, 0.08, 0) (2 valleys, with one spin), at the zone-boundary point k = (1, 0, 0) (one valley, with one spin, 0.01 eV lower), at the zone-boundary point k = (1, 0, 0) (one valley, 0.07 eV lower) and at a point near k = (0.36, 0, 0.5) (2 valleys, 0.24 eV lower). Here k is in the reciprocal axes of the conventional cell. Valleys with a barrier of under 15 meV between them count as one. Where the coupling parts the spins, a valley that is named for a point may lie beside it.", "The highest power factor is sought among the dopings of 10¹⁷ to 10²¹ per cm³ that give the coefficient the carriers' own sign, and leave the Fermi level within 0.5 eV of the gap. At 600 and 900 K it is still rising at one of those limits.", "The remaining notes are on the crystal's structure and ground state.", "Only estimates put some other structures of this formula higher, so one may still be lower. They rest partly on a stored DFT result in VASP's r²SCAN, shifted by a fit to the scale of our DFT code's r²SCAN, and partly on structures that a learned potential relaxed, and DFT didn't."], "on_the_method": {"known_error": "In our only tests with gaps over 1 eV in r²SCAN, on three oxides and TiCoSb, whose gaps reach 2.2 eV, it fell short of all 14 measured coefficients, typically by a third."}}, "run_times": {"this_property": ["Our DFT code, r²SCAN+SOC single point with band energies, 4 runs (10 atoms, 72 k-points): from 11 s (bands at 12 k-points) to 26 s (bands at 99 k-points) on 16 vCPUs (AMD EPYC), summing to 74 s.", "Our DFT code, r²SCAN+SOC single point with band energies (10 atoms, 72 k-points, bands at 4 k-points): 18 s on 4 vCPUs (AMD EPYC).", "Gaussian-process model of a hybrid's correction to the bands, 3 runs: 2 s each on 4 vCPUs (Intel Xeon), summing to 6 s.", "Our DFT code, HSE06+SOC single point with band energies, 2 runs (10 atoms, 36 k-points, light settings): 1.8 min (bands at 16 k-points) and 2.0 min (bands at 20 k-points) on 16 vCPUs (AMD EPYC).", "BoltzTraP2, band interpolation and Boltzmann transport (10 atoms, 12 bands, 169 irreducible k-points): 7 s on 4 vCPUs (Intel Xeon).", "BoltzTraP2, band interpolation and search for valleys (10 atoms, 12 bands, 169 irreducible k-points): 3 s on 4 vCPUs (Intel Xeon).", "Together these used 82 vCPU-minutes."]}}